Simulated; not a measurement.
{"formula": "CsCaCl3", "space_group": "Pm-3m", "property": "relaxed structure and ground state", "method": {"name": "rev-vdW-DF2", "program": "VASP 6.6.1", "in_general": "The crystal is relaxed with density functional theory in VASP, a plane-wave PAW code, using rev-vdW-DF2, a nonlocal van der Waals functional, with spin. DFT starts from a learned potential's guess (PET-MAD or PET-OMat) where that lies near the starting structure, and from the starting structure too where the guess goes far. A few collinear magnetic orders are tried wherever a moment survives, and the relaxation keeps the starting symmetry unless such an order lowers it. All this is at 0 K, for perfectly ordered crystals, without zero-point energy, spin–orbit coupling or a Hubbard U. VASP gives the energies, forces and stresses, and our own optimiser moves the atoms and the cell, with the stress corrected for the finite cutoff."}, "structure": {"cell": {"a": 5.374}, "sites": [["Cs", "1a", 0, 0, 0], ["Ca", "1b", 0.5, 0.5, 0.5], ["Cl", "3c", 0, 0.5, 0.5]], "relaxed_in": "rev-vdW-DF2", "starting_structure": "the ideal cubic perovskite, at the Materials Project's calculated volume", "before_relaxation": {"space_group": "Pm-3m", "cell": {"a": 5.418}, "sites": [["Cs", "1a", 0, 0, 0], ["Ca", "1b", 0.5, 0.5, 0.5], ["Cl", "3c", 0, 0.5, 0.5]]}}, "values": {"volume_Å3_per_atom": 31.04, "density_g_per_cm3": 2.99, "formation_energy_eV_per_atom": -2.503, "band_gap_eV": 5.36, "least_direct_gap_eV": 5.56, "magnetic_order": "none"}, "notes_on_the_results": {"notes": ["Relaxed CsCaCl₃: space group Pm-3m, 5 atoms in the primitive cell, 31.04 Å³ per atom, 2.99 g/cm³", "Neighbours: Cs has 12 Cl at 3.80 Å [CsCl₁₂ cuboctahedron]. Ca has 6 Cl at 2.69 Å [CaCl₆ octahedron]. Cl has 2 Ca at 2.69 Å (180° apart) and 4 Cs at 3.80 Å.", "Formation energy: −2.503 eV per atom, from bcc Cs (space group Im-3m), fcc Ca (space group Fm-3m) and Cl₂ molecules.", "Magnetism: no moments survive from a start with parallel spins.", "Band gap (rev-vdW-DF2): 5.36 eV, indirect, from R to Γ. The least direct gap is 5.56 eV, at Γ."]}, "run_times": {"this_calculation": ["The learned potential PET-MAD, first guess at the structure, which DFT may not use (5 atoms): 10 s on 4 vCPUs (AMD EPYC).", "VASP, rev-vdW-DF2 single point, 2 runs (5 atoms): 22 s (32 k-points, spin-polarised, light settings) and 27 s (128 k-points) on 16 vCPUs.", "The learned potential PET-OMat, finite-difference Hessian to precondition DFT's relaxation (5 atoms): 11 s on 4 vCPUs (AMD EPYC).", "VASP, rev-vdW-DF2 relaxation (5 atoms, 32 k-points, 3 steps): 98 s on 16 vCPUs (AMD EPYC).", "VASP, rev-vdW-DF2 single point with band energies (5 atoms, 54 k-points, bands at 46 k-points): 36 s on 16 vCPUs (Intel Xeon).", "Together these used 50 vCPU-minutes."]}}